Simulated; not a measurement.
{"formula": "Sc3MnC3", "space_group": "Cmcm", "property": "magnetic ground state among collinear orders", "method": {"name": "r²SCAN", "program": "dft", "known_error": "On metals of V to Ni other than oxides and halides in our tests, it told rightly whether a magnet has a net moment or is an antiferromagnet in 82 of 96, made strong magnets' net moments 14% too large on average, and gave moments to 13 of 22 that have no magnetic order. Its competing phases and elements may have used one too. Put on one zero, their energies agreed within 0.13 meV per atom in nine of ten, but about one magnetic run in fifty ended in another state."}, "notes": ["The moments are spins alone, and a site's is that within a sphere whose radius is about 0.4 of its atom's shortest bond.", "A label such as Sc1 counts that element's sites, in the structure's order.", "Plain r²SCAN's moments in the antiferromagnetic metals that we tested were about right where the measured ones are large, but 1 to 2 μB too high where those are about 2 μB or less. Plain r²SCAN also gives moments, small or large, to many metals that have no magnetic order."], "caution": "Some of these results are doubtful; see the notes after them.", "values": {"magnetic_order": "antiferromagnetic", "kind_of_order_is_decided_in_this_method": true, "net_moment_μB_per_formula_unit": 0.0, "site_moments_μB": {"Sc1": [0.03, -0.03], "Sc2": [0.03, -0.03], "Mn": [1.08, -1.08], "C1": [0.04, -0.04], "C2": [0.08, -0.08]}, "list_of_orders": [{"order": "the ground state's order (spins opposed in all of the Mn–Mn pairs at 4.41 Å and all at 4.79 Å)", "energy_meV_per_magnetic_atom": -35}, {"order": "spins opposed in none of the Mn–Mn pairs at 4.41 Å and half at 4.79 Å (0.8 μB on Mn)", "energy_meV_per_magnetic_atom": -35}, {"order": "spins opposed in none of the Mn–Mn pairs at 4.41 Å and all at 4.79 Å (0.8 μB on Mn)", "energy_meV_per_magnetic_atom": -21}, {"order": "spins opposed in all of the Mn–Mn pairs at 4.41 Å and none at 4.79 Å (0.7 μB on Mn)", "energy_meV_per_magnetic_atom": -21}, {"order": "parallel spins on Mn (0.6 μB on Mn)", "energy_meV_per_magnetic_atom": 0}]}, "structure": {"cell": {"a": 8.112, "b": 9.675, "c": 4.7}, "sites": [["Sc", "4c", 0, 0.1085, 0.25], ["Sc", "8g", 0.2191, 0.3806, 0.25], ["Mn", "4c", 0, 0.6924, 0.25], ["C", "4c", 0, 0.8787, 0.25], ["C", "8g", 0.2066, 0.6235, 0.25]], "relaxed_in": "r²SCAN", "starting_structure": "a calculated one, made by putting other elements into a structure from the Materials Project or the Crystallography Open Database and relaxing it with the learned potential PET-OMat"}, "ground_state": {"method": "r²SCAN", "program": "dft", "energy_above_hull_meV_per_atom": 25}, "notes_on_the_results": {"notes": ["By their coarse meshes of k-points, the list's energies can be several meV off.", "Spins are opposed in all of the Mn–Mn pairs at 4.40 Å and in none at 4.70 Å. The spins form alternating (110) layers, 2.4 to 3.8 Å apart.", "This is the lowest state found from 15 collinear starts. The list's distances and energies, per Mn, are from rougher runs with fewer k-points, on the structure relaxed from parallel spins. With the two compared states relaxed and with the full k-points, this state lies 40 meV per Mn below parallel spins. The list leaves out further states, from −4.9 up."]}}